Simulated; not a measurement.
{"material": "amorphous Al₀.₆Si₀.₄O₁.₇ on InGaP₂", "family": "amorphous insulators on silicon, germanium and other cubic channels", "design": {"channel": "InGaP2", "host": "Al", "guest": "Si", "share": 0.4, "nitrogen": 0}, "what": "one cell of amorphous Al₀.₆Si₀.₄O₁.₇", "formula": "Al26O73Si17", "method": "Quenched from the melt with the learned potential PET-MAD, which also gave the vibrations, and relaxed with its cell in r²SCAN (our DFT code). The gap with vibrations is from one snapshot, so its difference from the gap at rest is noisy. A gap is at Γ. It passes over one filled level for every 20 anions, and up to as many empty ones that are spread over fewer than ten atoms. The optical permittivity is from r²SCAN in VASP.", "check_against_measurements": {"summary": "This method failed its check, against internal photoemission from one group on 12 channels and photoemission from seven groups on silicon. Between channels, a change in the insulator's conduction edge over the channel's valence edge was 0.68 eV off (root mean square), where 0.5 was allowed and predicting no change gives 0.70. A change of insulator was 0.69 eV off for electrons, against 0.64, and 0.87 for holes, against 0.92. Without silica, both were about twice as far off as predicting no change. Against internal photoemission, the conduction edges of insulators other than silica lay 0.5 eV too low on silicon, on average, and 0.5 eV too high on germanium. Barriers for holes were 0.7 eV too high on average, and Al₂O₃'s and HfO₂'s on silicon 0.9 to 2.3 eV too high. Nine of the alloy channels weren't compared, SiGe among them. The channel's gap, which the barrier for electrons subtracts, is unchecked, as are the density, the permittivity and the bonds.", "properties": {}}, "caveats": ["By our own rule, a cell is partly crystallised if its cations' strongest Bragg peak is over half a perfect crystal's. Glassy ones have 0.15 to 0.4 of it, and some lie between.", "The hybrid's gaps of these glasses can miss those of real films by about 2 eV either way. Silica's is 9.9 eV against a measured 8.9 (Afanas'ev and Stesmans, 2000)."], "quench_ps": 13.8, "partly_crystallised": false, "density_g_cm3": 2.478, "optical_permittivity_zz": 2.345, "gap_ev": {"r2scan": 5.022, "hse06": 6.112, "dielectric_dependent_pbe0": 8.668, "dielectric_dependent_pbe0_with_vibrations": 8.365}, "cations": {"Al": {"anions_around": 4.192, "median_bond_angstrom": 1.789}, "Si": {"anions_around": 4.0, "median_bond_angstrom": 1.618}}, "largest_force_left_ev_angstrom": 0.043, "structure_from_learned_potential": {"lattice_angstrom": [[11.64, 0.0, 0.0], [0.0, 11.64, 0.0], [0.0, 0.0, 11.64]], "sites_fractional": [["O", 0.2405, 0.813, 0.4198], ["O", 0.2096, 0.2966, 0.8443], ["O", 0.5197, 0.3534, 0.0443], ["O", 0.856, 0.1144, 0.0367], ["O", 0.6528, 0.9927, 0.0036], ["O", 0.8634, 0.0256, 0.2546], ["O", 0.9259, 0.8368, 0.4039], ["Si", 0.0253, 0.5041, 0.2946], ["O", 0.6821, 0.1396, 0.1733], ["O", 0.5658, 0.567, 0.4832], ["O", 0.6725, 0.7188, 0.9016], ["O", 0.0557, 0.8838, 0.2037], ["O", 0.6911, 0.3611, 0.8346], ["O", 0.2688, 0.4515, 0.6522], ["Al", 0.0509, 0.2963, 0.5635], ["O", 0.2354, 0.3743, 0.0957], ["Si", 0.1599, 0.5241, 0.607], ["Al", 0.1965, 0.413, 0.9619], ["O", 0.1494, 0.4565, 0.3145], ["O", 0.3179, 0.027, 0.5216], ["O", 0.9914, 0.243, 0.4242], ["Si", 0.2714, 0.1301, 0.5954], ["Si", 0.4993, 0.2532, 0.668], ["Al", 0.4017, 0.5989, 0.9344], ["Si", 0.3667, 0.9676, 0.1531], ["O", 0.7798, 0.6148, 0.1688], ["Al", 0.2429, 0.365, 0.2423], ["O", 0.0789, 0.4955, 0.9221], ["O", 0.4248, 0.8296, 0.1747], ["Al", 0.902, 0.6976, 0.4407], ["Al", 0.9553, 0.6181, 0.7159], ["Al", 0.3178, 0.3855, 0.7731], ["O", 0.8841, 0.2479, 0.2178], ["O", 0.7568, 0.4462, 0.5845], ["Si", 0.1161, 0.1694, 0.3828], ["O", 0.3139, 0.4843, 0.8901], ["Al", 0.3258, 0.9343, 0.4078], ["O", 0.0794, 0.0399, 0.3774], ["O", 0.5725, 0.1475, 0.7157], ["O", 0.5817, 0.4988, 0.26], ["Si", 0.7063, 0.1067, 0.6848], ["O", 0.9595, 0.3132, 0.9527], ["Al", 0.7823, 0.0207, 0.9373], ["O", 0.7577, 0.2858, 0.398], ["O", 0.0079, 0.6421, 0.3303], ["Al", 0.9755, 0.7906, 0.956], ["O", 0.47, 0.8669, 0.3964], ["O", 0.9902, 0.5048, 0.1595], ["O", 0.5315, 0.8803, 0.6922], ["Si", 0.5331, 0.8406, 0.2737], ["Al", 0.3349, 0.697, 0.1316], ["Al", 0.4799, 0.4456, 0.1516], ["Al", 0.7894, 0.7873, 0.8429], ["O", 0.673, 0.5841, 0.719], ["O", 0.0642, 0.4403, 0.5518], ["O", 0.2026, 0.6054, 0.5023], ["O", 0.7697, 0.069, 0.8005], ["Si", 0.5967, 0.6344, 0.8258], ["O", 0.1031, 0.8661, 0.9666], ["O", 0.4207, 0.5779, 0.0948], ["Al", 0.7153, 0.5977, 0.5516], ["Al", 0.2511, 0.8473, 0.9239], ["O", 0.7739, 0.6197, 0.4062], ["O", 0.368, 0.2238, 0.6289], ["O", 0.6451, 0.7622, 0.5411], ["O", 0.8558, 0.8851, 0.9416], ["Al", 0.7563, 0.446, 0.7363], ["Al", 0.4748, 0.507, 0.3719], ["O", 0.3911, 0.7327, 0.5714], ["O", 0.8774, 0.65, 0.5883], ["O", 0.1962, 0.2308, 0.2941], ["O", 0.8593, 0.5207, 0.9823], ["O", 0.6168, 0.9347, 0.2239], ["Si", 0.2949, 0.6979, 0.4686], ["O", 0.2716, 0.9484, 0.0531], ["Al", 0.5182, 0.7172, 0.4673], ["O", 0.467, 0.0533, 0.1144], ["Si", 0.6556, 0.8727, 0.6326], ["O", 0.3183, 0.7241, 0.9814], ["O", 0.9194, 0.4348, 0.352], ["Si", 0.8219, 0.1284, 0.1765], ["O", 0.5929, 0.7223, 0.3052], ["O", 0.3115, 0.9978, 0.2728], ["O", 0.5584, 0.3172, 0.5618], ["Si", 0.1239, 0.1911, 0.7877], ["O", 0.2049, 0.6936, 0.193], ["Si", 0.8919, 0.5833, 0.0999], ["O", 0.3917, 0.6401, 0.3804], ["O", 0.9022, 0.4783, 0.7769], ["Al", 0.1169, 0.9675, 0.0904], ["O", 0.4639, 0.6813, 0.8012], ["Al", 0.5635, 0.3787, 0.9057], ["O", 0.6904, 0.0015, 0.5906], ["O", 0.3887, 0.4128, 0.2796], ["O", 0.0725, 0.1048, 0.1071], ["O", 0.1008, 0.6079, 0.6989], ["O", 0.2065, 0.1045, 0.7141], ["Al", 0.6893, 0.6046, 0.2832], ["Al", 0.9727, 0.9487, 0.3213], ["Si", 0.881, 0.3027, 0.3459], ["Al", 0.7063, 0.3128, 0.534], ["O", 0.7698, 0.213, 0.624], ["Al", 0.9958, 0.1763, 0.0013], ["O", 0.0358, 0.2526, 0.7013], ["O", 0.464, 0.3369, 0.7822], ["Si", 0.9523, 0.4432, 0.9102], ["O", 0.7604, 0.8341, 0.7111], ["O", 0.2978, 0.8591, 0.7873], ["O", 0.5453, 0.5319, 0.9072], ["Si", 0.6058, 0.0342, 0.1238], ["Al", 0.0666, 0.7331, 0.2133], ["O", 0.9691, 0.7052, 0.0841], ["O", 0.1718, 0.2011, 0.5152], ["Al", 0.4105, 0.7996, 0.714], ["O", 0.0626, 0.1162, 0.8825], ["O", 0.9256, 0.7117, 0.8351]]}, "structure_after_r2scan": {"lattice_angstrom": [[11.609, 0.027, -0.128], [0.027, 11.73, -0.095], [-0.128, -0.095, 11.549]], "sites_fractional": [["O", 0.2401, 0.8151, 0.4212], ["O", 0.2125, 0.2969, 0.8425], ["O", 0.5223, 0.3554, 0.0432], ["O", 0.8533, 0.1143, 0.0342], ["O", 0.6523, 0.9872, 0.0054], ["O", 0.8653, 0.0261, 0.252], ["O", 0.9283, 0.8355, 0.3998], ["Si", 0.0244, 0.5034, 0.2954], ["O", 0.681, 0.1373, 0.1747], ["O", 0.5659, 0.5685, 0.485], ["O", 0.6731, 0.7222, 0.9023], ["O", 0.057, 0.8832, 0.2039], ["O", 0.6937, 0.3645, 0.8335], ["O", 0.2708, 0.453, 0.6505], ["Al", 0.0542, 0.3004, 0.5611], ["O", 0.2409, 0.3724, 0.0955], ["Si", 0.1615, 0.5269, 0.6074], ["Al", 0.2007, 0.4119, 0.9611], ["O", 0.1491, 0.4548, 0.3149], ["O", 0.3221, 0.0307, 0.5219], ["O", 0.9925, 0.2451, 0.4214], ["Si", 0.2725, 0.1332, 0.5947], ["Si", 0.5, 0.2567, 0.6678], ["Al", 0.4017, 0.5987, 0.9345], ["Si", 0.3666, 0.9664, 0.1536], ["O", 0.777, 0.6149, 0.1657], ["Al", 0.2432, 0.3637, 0.2432], ["O", 0.0796, 0.4915, 0.9252], ["O", 0.4235, 0.8293, 0.1745], ["Al", 0.9016, 0.6989, 0.4412], ["Al", 0.9572, 0.6153, 0.7176], ["Al", 0.3194, 0.3839, 0.7709], ["O", 0.8826, 0.248, 0.2154], ["O", 0.7552, 0.4456, 0.5838], ["Si", 0.1159, 0.1707, 0.3799], ["O", 0.315, 0.4834, 0.8894], ["Al", 0.3261, 0.9345, 0.4089], ["O", 0.0806, 0.0417, 0.3769], ["O", 0.5702, 0.1491, 0.7147], ["O", 0.5806, 0.4992, 0.2604], ["Si", 0.7028, 0.1059, 0.6838], ["O", 0.956, 0.3121, 0.953], ["Al", 0.7793, 0.0163, 0.9373], ["O", 0.7585, 0.2865, 0.3972], ["O", 0.0083, 0.6407, 0.3326], ["Al", 0.9744, 0.7883, 0.9597], ["O", 0.4703, 0.8661, 0.3983], ["O", 0.9876, 0.5033, 0.1592], ["O", 0.5354, 0.8767, 0.7], ["Si", 0.5331, 0.8401, 0.2752], ["Al", 0.3324, 0.6954, 0.1325], ["Al", 0.4768, 0.4444, 0.1516], ["Al", 0.7902, 0.785, 0.8418], ["O", 0.6742, 0.5858, 0.7207], ["O", 0.0649, 0.4434, 0.55], ["O", 0.2024, 0.6099, 0.5051], ["O", 0.7659, 0.0676, 0.8012], ["Si", 0.5966, 0.6353, 0.8276], ["O", 0.1018, 0.8629, 0.9667], ["O", 0.4186, 0.5769, 0.096], ["Al", 0.7164, 0.5972, 0.5499], ["Al", 0.2492, 0.845, 0.9239], ["O", 0.7734, 0.6213, 0.4047], ["O", 0.3656, 0.2302, 0.6317], ["O", 0.6455, 0.7625, 0.5414], ["O", 0.8561, 0.8836, 0.943], ["Al", 0.7561, 0.449, 0.7364], ["Al", 0.4751, 0.5083, 0.3723], ["O", 0.3928, 0.7351, 0.5725], ["O", 0.8786, 0.6496, 0.5886], ["O", 0.1952, 0.2307, 0.2918], ["O", 0.8584, 0.52, 0.9793], ["O", 0.6172, 0.9327, 0.2271], ["Si", 0.2943, 0.7, 0.4693], ["O", 0.2702, 0.9472, 0.0522], ["Al", 0.5175, 0.7174, 0.4675], ["O", 0.4666, 0.0502, 0.1157], ["Si", 0.6558, 0.872, 0.6345], ["O", 0.3159, 0.722, 0.9813], ["O", 0.9183, 0.4355, 0.3508], ["Si", 0.8215, 0.128, 0.1746], ["O", 0.5901, 0.7208, 0.3044], ["O", 0.3115, 0.9971, 0.2736], ["O", 0.5575, 0.3161, 0.5599], ["Si", 0.1248, 0.1928, 0.7853], ["O", 0.2035, 0.693, 0.1943], ["Si", 0.89, 0.5832, 0.0992], ["O", 0.3901, 0.6407, 0.3807], ["O", 0.9043, 0.4771, 0.775], ["Al", 0.1164, 0.9658, 0.0911], ["O", 0.4627, 0.6803, 0.8025], ["Al", 0.568, 0.3825, 0.9065], ["O", 0.6837, 0.9997, 0.5898], ["O", 0.3891, 0.4123, 0.2815], ["O", 0.0705, 0.102, 0.104], ["O", 0.1034, 0.6083, 0.7027], ["O", 0.2074, 0.106, 0.7117], ["Al", 0.6876, 0.6051, 0.2797], ["Al", 0.9738, 0.9486, 0.3205], ["Si", 0.8803, 0.3045, 0.344], ["Al", 0.7059, 0.3111, 0.5334], ["O", 0.7665, 0.2092, 0.6227], ["Al", 0.993, 0.1748, 0.9981], ["O", 0.0371, 0.2556, 0.6977], ["O", 0.4679, 0.3415, 0.7819], ["Si", 0.9524, 0.4407, 0.9103], ["O", 0.7654, 0.8371, 0.7107], ["O", 0.2982, 0.8586, 0.7887], ["O", 0.5482, 0.5348, 0.9098], ["Si", 0.6059, 0.03, 0.1261], ["Al", 0.0661, 0.7336, 0.2181], ["O", 0.967, 0.7039, 0.0872], ["O", 0.1739, 0.2044, 0.5133], ["Al", 0.4119, 0.7999, 0.7174], ["O", 0.0626, 0.1197, 0.8782], ["O", 0.925, 0.708, 0.8374]]}, "run_times": ["r²SCAN and HSE06 on the channel's crystal in our DFT code (8 atoms): 85 s on 16 vCPUs (Intel Xeon).", "melt, quench and vibrations of the glass with PET-MAD, 6 runs (116 atoms): 2,317 to 2,415 s each on 4 vCPUs (AMD EPYC).", "r²SCAN relaxation of the glass in our DFT code, 6 runs (116 atoms): 118 to 211 s each on 16 vCPUs (AMD EPYC, Intel Xeon).", "levels of the glass in our DFT code, once with HSE06 and twice with dielectric-dependent PBE0, 6 runs (116 atoms): 167 to 314 s each on 16 vCPUs (AMD EPYC, Intel Xeon).", "melt and quench of the insulator on the channel with PET-MAD, 10 runs (254 atoms): 779 to 1,832 s each on 16 vCPUs (AMD EPYC, Intel Xeon).", "r²SCAN relaxation of the stack in our DFT code, 10 runs (254 atoms): 167 to 515 s each on 16 vCPUs (AMD EPYC, Intel Xeon)."]}